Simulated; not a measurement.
{"material": "amorphous SiO₂/largely crystalline HfO₂ with an oxide layer of 50% Na and 50% Ti", "family": "dipole layers between amorphous silica and largely crystalline hafnia", "design": {"dopant": "Ti", "codopant": "Na", "share": 50}, "added_cations_1e14_per_cm2": {"Na": 3.63, "Ti": 3.63}, "method": "Learned potentials made this structure. NEP89 quenched the two films, and PET-MAD relaxed them, and then, with every mass set to 25 u, melted the middle of the stack at 5000 K, held it at 3200 K for 4.5 ps, cooled it to 1400 K in 9 ps and then to 100 K, and relaxed it. r²SCAN at 500 eV (PAW, Γ point, dipole correction) then relaxed it for up to 12 steps, towards 0.12 eV/Å. Atoms tagged 0 stayed where the potentials put them, and those tagged 2 moved as one body. The undoped stacks' and crystalline oxides' values were calculated beforehand in the DFT code, with the same PAW files. A threshold shift is the vacuum step of a blank, which is the same stack with a layer of HfO₂, less this stack's.", "check_against_measurements": "This method missed its check: for six elements, differences between mean shifts were 0.32 V off, where 0.25 was allowed and predicting no change gives 0.44. That supports a large change's direction, and not its size. The other quantities are unchecked. No measured shift was compared for Na. Measured with Ti alone, in other stacks: about +0.25 V for 1 nm of its oxide (Maeng et al., Applied Physics Letters 96, 082905, 2010).", "limits": "There is no silicon channel, gate metal or fixed charge, and the layer was put at the interface by hand. The potentials have no explicit long-range electrostatics. PET-MAD's energies favour large dipoles more than r²SCAN's do, so it probably exaggerates differences between layers. The slab's free faces can set its gap. The melt's height is fixed by an assumed volume for each oxide, which the added thickness mostly repeats.", "note": "This is one small glass. Its step scatters from glass to glass by 0.6 to 1.2 V, depending on the layer, so only the mean of many is a prediction. A state's shares are as the DFT code divides it among the atoms, and another division would give other shares.", "zero_of_the_shifts": "The blank only adds HfO₂ to HfO₂, which should shift nothing, yet its vacuum step lies 0.26 ± 0.05 V from that of the stack with no layer, for an unknown cause. So the zero of these shifts is unsure by about that much, and those from the blank were mostly more negative than the measured ones.", "threshold_shift_of_all_cells_V": {"mean": -0.97, "standard_error": 0.075, "cells": 127, "mean_from_the_stack_with_no_layer": -0.704}, "r2SCAN": {"vacuum_step_hafnia_less_silica_eV": 0.458, "slab_gap_eV": 2.717, "highest_filled_state_shares": {"O": 0.94, "Si": 0.0, "Hf": 0.06, "Na": 0.0, "Ti": 0.0}, "lowest_empty_state_shares": {"O": 0.23, "Si": 0.0, "Hf": 0.03, "Na": 0.0, "Ti": 0.73}, "threshold_shift_V": -1.951, "largest_force_left_eV_per_angstrom": 0.117, "dopants": {"Na": {"effective_coordination_number": 3.52, "oxygen_bond_angstrom": 2.357, "share_of_its_oxygens_on_Si": 0.67, "share_of_its_oxygens_on_Hf": 0.27}, "Ti": {"effective_coordination_number": 4.24, "oxygen_bond_angstrom": 1.848, "share_of_its_oxygens_on_Si": 0.27, "share_of_its_oxygens_on_Hf": 0.6}}, "Si_O_Si_bridges": 43, "oxygens_on_one_Si": 10, "O_O_bonds": 0}, "HSE06_on_that_structure": {"vacuum_step_hafnia_less_silica_eV": 0.441, "slab_gap_eV": 3.888}, "structure_from_the_learned_potentials": {"cell_angstrom": [10.5, 10.5, 29.0], "elements": "O Si Si O O Si Si O O Si O O Si O O O O O Si O O O O O O O O O Si O O Si O O O Si Si O O O Si O O O Si O O Si O O Si Si Si O Si O O O O Si O O Si Si Si O Si Si O O O O Hf Hf O Hf Hf O O O Hf Hf O O O O O O O O O O Hf O O O Hf Hf Hf O O O O O O Hf O Hf O O O O O O O O O Hf Hf Hf O O O Hf O O O Hf O O Hf Hf Hf O O Hf O O Hf O O Hf O Hf O Na O Ti O Na O O Ti O O O O Na Ti O Ti Na", "tags": "100010111110100100110000101010101110111100001000010111000110101000100110121112112212122212122221121221112221121211222221211111121211212222111122111111111111111111", "positions_angstrom": [[10.391, 0.139, 10.0], [2.773, 7.508, 6.243], [5.548, 6.995, 7.047], [3.584, 1.217, 7.988], [3.956, 4.153, 10.306], [3.217, 6.475, 8.753], [10.396, 4.851, 10.706], [2.585, 1.883, 10.222], [3.986, 10.119, 10.106], [4.259, 9.818, 11.733], [8.368, 2.483, 9.362], [2.497, 7.604, 7.842], [9.878, 0.923, 19.031], [8.548, 8.969, 6.085], [0.393, 4.509, 6.821], [10.157, 8.399, 12.672], [6.854, 7.806, 7.559], [10.115, 5.268, 9.184], [3.873, 1.107, 9.549], [4.546, 8.207, 11.832], [9.142, 8.653, 8.655], [6.147, 5.694, 6.285], [2.276, 0.732, 5.855], [8.913, 0.657, 7.622], [1.229, 3.962, 10.588], [10.33, 0.14, 5.477], [9.878, 9.923, 19.72], [8.212, 4.478, 7.528], [9.17, 9.551, 13.229], [4.796, 1.503, 5.705], [9.196, 3.966, 11.341], [2.027, 4.667, 6.775], [3.044, 6.627, 10.327], [8.085, 9.777, 12.097], [5.192, 1.993, 9.91], [0.05, 9.358, 9.075], [5.351, 3.601, 9.707], [3.097, 10.358, 12.622], [5.664, 0.092, 12.041], [2.01, 7.649, 12.381], [6.69, 4.342, 6.986], [7.545, 0.778, 5.361], [4.416, 7.71, 6.09], [2.776, 3.269, 6.365], [7.122, 0.357, 11.437], [5.593, 3.934, 8.128], [2.401, 5.958, 5.807], [9.656, 5.201, 7.637], [9.346, 6.672, 7.026], [7.602, 1.881, 11.804], [8.824, 0.057, 6.09], [2.681, 3.351, 10.955], [0.616, 7.67, 11.582], [0.73, 8.211, 10.076], [1.202, 10.078, 6.183], [2.55, 5.073, 8.263], [4.798, 6.534, 8.407], [0.011, 6.155, 11.619], [2.792, 3.155, 12.518], [6.364, 1.635, 6.118], [6.646, 4.058, 10.57], [6.475, 1.238, 7.701], [7.942, 3.108, 10.824], [3.366, 1.736, 6.472], [7.773, 1.135, 8.684], [0.888, 9.844, 7.773], [3.424, 7.053, 11.853], [8.456, 7.984, 7.351], [6.737, 3.186, 5.873], [3.818, 5.825, 12.819], [7.279, 0.138, 9.838], [1.851, 8.677, 5.589], [6.288, 0.262, 18.119], [4.655, 2.195, 23.213], [9.959, 2.043, 20.157], [4.637, 3.173, 19.614], [9.842, 5.734, 18.264], [2.904, 1.046, 23.637], [0.78, 1.371, 18.237], [4.501, 4.32, 17.967], [2.902, 10.112, 22.11], [6.407, 10.111, 22.108], [1.491, 2.054, 15.193], [4.654, 3.448, 21.631], [8.534, 1.1, 18.125], [6.407, 8.738, 23.578], [9.905, 8.737, 23.589], [8.165, 8.7, 21.626], [6.095, 2.14, 18.634], [2.902, 6.299, 23.638], [2.967, 4.642, 15.927], [4.655, 0.723, 21.822], [9.902, 4.857, 22.114], [8.154, 5.976, 21.818], [6.405, 1.046, 23.636], [2.903, 9.822, 19.965], [8.079, 8.289, 19.501], [4.654, 7.445, 23.21], [2.739, 0.454, 18.179], [1.146, 8.699, 21.626], [8.157, 3.45, 21.629], [9.871, 7.4, 19.624], [6.287, 3.765, 16.288], [6.467, 9.862, 19.914], [1.153, 0.726, 21.821], [2.901, 4.858, 22.116], [4.653, 5.973, 21.823], [1.077, 3.122, 19.613], [6.118, 4.633, 19.991], [6.406, 3.487, 23.584], [4.422, 3.287, 14.433], [8.156, 0.726, 21.818], [6.343, 7.27, 19.773], [10.034, 5.417, 16.222], [1.153, 3.448, 21.634], [2.9, 8.738, 23.578], [6.404, 6.298, 23.637], [8.156, 2.193, 23.211], [6.404, 4.859, 22.113], [6.374, 5.665, 18.372], [4.655, 8.698, 21.626], [3.864, 1.693, 16.822], [2.896, 4.563, 19.962], [1.2, 8.353, 19.395], [10.02, 0.423, 13.503], [7.613, 9.165, 17.651], [10.281, 4.715, 19.932], [8.156, 7.445, 23.209], [1.297, 4.154, 17.855], [9.9, 3.485, 23.588], [0.87, 4.041, 15.857], [2.889, 5.725, 18.284], [1.151, 7.446, 23.21], [8.212, 4.286, 18.141], [9.901, 6.294, 23.638], [9.904, 10.107, 22.111], [9.904, 1.042, 23.639], [1.152, 5.974, 21.822], [4.576, 8.343, 19.509], [2.907, 7.236, 19.743], [10.038, 10.375, 16.215], [7.824, 2.797, 17.019], [2.904, 3.488, 23.589], [1.153, 2.192, 23.216], [2.965, 2.013, 19.528], [0.413, 1.927, 8.881], [8.06, 6.75, 18.05], [10.444, 1.252, 15.122], [1.616, 9.399, 17.787], [1.183, 0.551, 11.782], [1.175, 6.753, 18.0], [8.427, 8.994, 14.568], [4.444, 3.336, 16.239], [4.657, 6.825, 17.963], [1.284, 4.785, 14.041], [9.493, 2.717, 15.754], [7.035, 0.754, 16.152], [3.553, 1.209, 14.223], [3.1, 4.484, 13.841], [4.563, 9.788, 17.99], [8.3, 9.924, 16.159], [10.108, 6.461, 14.193]]}, "structure_after_r2SCAN": {"cell_angstrom": [10.5, 10.5, 29.0], "elements": "O Si Si O O Si Si O O Si O O Si O O O O O Si O O O O O O O O O Si O O Si O O O Si Si O O O Si O O O Si O O Si O O Si Si Si O Si O O O O Si O O Si Si Si O Si Si O O O O Hf Hf O Hf Hf O O O Hf Hf O O O O O O O O O O Hf O O O Hf Hf Hf O O O O O O Hf O Hf O O O O O O O O O Hf Hf Hf O O O Hf O O O Hf O O Hf Hf Hf O O Hf O O Hf O O Hf O Hf O Na O Ti O Na O O Ti O O O O Na Ti O Ti Na", "tags": "100010111110100100110000101010101110111100001000010111000110101000100110121112112212122212122221121221112221121211222221211111121211212222111122111111111111111111", "positions_angstrom": [[10.387, 0.135, 10.001], [2.773, 7.508, 6.243], [5.548, 6.995, 7.047], [3.584, 1.217, 7.988], [3.984, 4.222, 10.289], [3.217, 6.475, 8.753], [10.405, 4.934, 10.734], [2.576, 1.997, 10.232], [3.936, 10.197, 10.132], [4.269, 9.878, 11.742], [8.363, 2.494, 9.353], [2.497, 7.604, 7.842], [10.539, 1.078, 19.274], [8.548, 8.969, 6.085], [0.393, 4.509, 6.821], [10.347, 8.682, 12.551], [6.854, 7.806, 7.559], [10.115, 5.268, 9.184], [3.846, 1.18, 9.563], [4.56, 8.272, 11.792], [9.142, 8.653, 8.655], [6.147, 5.694, 6.285], [2.276, 0.732, 5.855], [8.913, 0.657, 7.622], [1.283, 4.104, 10.73], [10.33, 0.14, 5.477], [10.532, 10.057, 19.929], [8.212, 4.478, 7.528], [9.36, 9.728, 13.289], [4.796, 1.503, 5.705], [9.227, 3.992, 11.323], [2.027, 4.667, 6.775], [3.071, 6.648, 10.325], [8.105, 9.914, 12.322], [5.188, 2.032, 9.912], [0.05, 9.358, 9.075], [5.366, 3.637, 9.713], [3.135, 10.402, 12.676], [5.684, 0.14, 12.026], [2.051, 7.576, 12.39], [6.69, 4.342, 6.986], [7.545, 0.778, 5.361], [4.416, 7.71, 6.09], [2.776, 3.269, 6.365], [7.169, 0.404, 11.498], [5.593, 3.934, 8.128], [2.401, 5.958, 5.807], [9.656, 5.201, 7.637], [9.346, 6.672, 7.026], [7.605, 1.95, 11.814], [8.824, 0.057, 6.09], [2.737, 3.444, 11.021], [0.674, 7.732, 11.552], [0.805, 8.222, 10.024], [1.202, 10.078, 6.183], [2.55, 5.073, 8.263], [4.798, 6.534, 8.407], [-0.06, 6.276, 11.601], [3.001, 3.232, 12.557], [6.364, 1.635, 6.118], [6.673, 4.106, 10.545], [6.475, 1.238, 7.701], [7.959, 3.151, 10.814], [3.366, 1.736, 6.472], [7.773, 1.135, 8.684], [0.888, 9.844, 7.773], [3.499, 7.068, 11.845], [8.456, 7.984, 7.351], [6.737, 3.186, 5.873], [4.044, 5.884, 12.78], [7.339, 0.16, 9.891], [1.851, 8.677, 5.589], [7.052, 0.38, 18.4], [5.371, 2.31, 23.448], [10.692, 2.14, 20.447], [5.315, 3.358, 19.793], [10.53, 5.88, 18.518], [3.62, 1.161, 23.872], [1.439, 1.497, 18.466], [5.174, 4.458, 18.072], [3.618, 10.227, 22.345], [7.123, 10.226, 22.343], [1.886, 2.212, 15.164], [5.37, 3.562, 21.866], [9.179, 1.333, 18.409], [7.123, 8.853, 23.813], [10.621, 8.852, 23.824], [8.882, 8.814, 21.862], [6.709, 2.282, 18.732], [3.618, 6.414, 23.874], [3.5, 4.756, 15.998], [5.371, 0.838, 22.057], [10.618, 4.972, 22.349], [8.87, 6.09, 22.054], [7.122, 1.161, 23.871], [3.598, 9.935, 20.19], [8.826, 8.44, 19.772], [5.37, 7.56, 23.445], [3.414, 0.59, 18.369], [1.862, 8.814, 21.862], [8.873, 3.564, 21.864], [10.602, 7.512, 19.912], [6.797, 3.556, 16.206], [7.201, 10.011, 20.171], [1.87, 0.841, 22.056], [3.617, 4.973, 22.352], [5.369, 6.088, 22.058], [1.776, 3.23, 19.842], [6.791, 4.776, 20.204], [7.122, 3.602, 23.819], [4.774, 3.325, 14.453], [8.872, 0.841, 22.053], [7.032, 7.452, 20.024], [10.7, 5.617, 16.473], [1.869, 3.563, 21.869], [3.616, 8.853, 23.813], [7.12, 6.412, 23.872], [8.872, 2.308, 23.447], [7.12, 4.974, 22.348], [7.051, 5.9, 18.646], [5.371, 8.813, 21.862], [4.288, 1.826, 16.892], [3.611, 4.691, 20.166], [1.911, 8.48, 19.64], [10.155, 0.634, 13.538], [8.394, 9.318, 17.908], [10.929, 4.794, 20.137], [8.872, 7.56, 23.444], [1.958, 4.269, 18.061], [10.616, 3.6, 23.823], [1.421, 4.159, 16.085], [3.584, 5.866, 18.504], [1.867, 7.561, 23.446], [8.683, 4.518, 18.174], [10.617, 6.408, 23.874], [10.621, 10.222, 22.347], [10.62, 1.157, 23.874], [1.868, 6.089, 22.058], [5.256, 8.506, 19.747], [3.611, 7.353, 19.974], [10.599, 10.594, 16.242], [8.338, 2.917, 17.202], [3.62, 3.603, 23.824], [1.869, 2.307, 23.451], [3.678, 2.143, 19.707], [0.382, 1.999, 9.034], [8.777, 6.93, 18.345], [10.81, 1.488, 15.116], [2.295, 9.524, 18.016], [1.233, 0.513, 11.776], [1.86, 6.881, 18.245], [8.902, 9.032, 14.686], [4.959, 3.41, 16.285], [5.33, 7.008, 18.187], [1.704, 4.916, 14.226], [10.006, 2.925, 15.947], [7.718, 0.799, 16.35], [3.823, 1.29, 14.226], [3.463, 4.534, 13.906], [5.29, 9.982, 18.24], [8.914, 9.965, 16.297], [10.857, 6.815, 14.544]]}, "run_times": ["melt and quench of 2 cells with the learned potential PET-MAD, 64 runs (162 atoms): 1,758 to 5,861 s each on 4 vCPUs (AMD EPYC, Intel Xeon).", "r²SCAN relaxation, 127 runs (162 atoms): 90 to 885 s each on 16 vCPUs (AMD EPYC, Intel Xeon).", "HSE06 single point, 4 runs (162 atoms): 445 to 780 s each on 16 vCPUs (AMD EPYC, Intel Xeon)."]}